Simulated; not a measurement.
{"formula": "NaGe2VO6", "space_group": "C2/c", "property": "band gap", "method": {"name": "HSE06, without phonons or spin–orbit coupling", "program": "dft", "known_error": "In our tests on seven magnetic oxides of Ti or V, HSE06's gap was 0.9 to 2.2 eV wider than the measured one."}, "notes": ["Excitations within a partly filled d shell can absorb light far below this gap.", "Coordinates of k are in the reciprocal axes of the conventional cell.", "The remaining notes are on the crystal's structure and ground state.", "r²SCAN+U can choose the wrong magnetic order, or give one to a crystal that really has none."], "structure": {"cell": {"a": 9.982, "b": 8.795, "c": 5.477, "beta": 105.53}, "sites": [["Na", "4e", 0, 0.1911, 0.25], ["Ge", "8f", 0.2119, 0.0965, 0.7672], ["V", "4e", 0, 0.5914, 0.25], ["O", "8f", 0.1069, 0.4147, 0.1357], ["O", "8f", 0.1352, 0.2704, 0.6731], ["O", "8f", 0.1403, 0.0231, 1.004]], "relaxed_in": "r²SCAN+U (U = 1 eV on V)", "starting_structure": "a measured one from the Crystallography Open Database"}, "values": {"band_gap_eV": 3.36, "gap_type": "direct", "valence_top_at": "zone-boundary point k = (1, 0, 0)", "conduction_bottom_at": "zone-boundary point k = (1, 0, 0)", "least_direct_gap_eV": 3.36, "sizes_of_the_largest_moments_within_atomic_spheres_μB": {"V": 1.52}}, "ground_state": {"method": "r²SCAN+U", "program": "dft", "energy_above_hull_meV_per_atom": 0, "band_gap_eV": 1.75, "magnetic_order": "antiferromagnetic"}, "run_times": {"this_property": ["HSE06 single point with band energies (20 atoms, 32 k-points, bands at 1 k-point, spin-polarised): 95 s on 16 vCPUs (AMD EPYC)."]}}